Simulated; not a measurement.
{"material": "Pb(001) on CoSi(001) (FeSi structure)", "family": "metal films on silicides and a germanide", "design": {"metal": "Pb(001)", "substrate": "CoSi(001)"}, "interface": "Pb(001) on CoSi(001) (FeSi structure)", "metal_structure": "fcc", "model": "A clean film on a clean face, at 0 K. It is strained to a common cell with at least six of its atoms to a layer, and never to a smaller one or a multiple of that, even where the two lattices match, so it usually meets the face at many different sites. The work of adhesion is the work to part them, or twice the metal's surface energy if that is less. The contact angle follows from it by the Young–Dupré equation.", "method": "r²SCAN+rVV10 with PAW at 450 eV, in the DFT code. The learned potential PET-MAD searched for the face's reconstruction and the film's placing, and DFT relaxed the lowest that it found, with the ceramic's lower half held and the film's outer layers rigid. There is no dipole correction. Each material's crystal and surface energy, and an insulator's band edges, were calculated once beforehand, and aren't among this design's timed runs.", "check_against_measurements": {"summary": "No measurement of wetting was found for these crystals, so the values are unchecked. On insulating oxides and halides, the same method's changes were 0.73 J/m² off, against 0.84 for predicting none.", "properties": {}}, "caution": "Some of these results are doubtful; see the notes after them.", "work_of_adhesion_J_per_m2": 0.93, "work_to_part_J_per_m2": 1.57, "work_to_part_before_sides_relax_J_per_m2": 1.93, "work_to_part_by_PET_MAD_J_per_m2": 1.18, "given_back_as_sides_relax_J_per_m2": {"film": 0.29, "ceramic": 0.07}, "contact_angle_degrees": 0, "metal_surface_energy_J_per_m2": 0.47, "ceramic_surface_energy_mean_of_both_faces_J_per_m2": 2.4, "first_layer_above_highest_ceramic_atom_angstrom": 2.14, "first_layer_to_nearest_ceramic_atom": {"Pb–Co": {"least_angstrom": 2.6, "mean_angstrom": 2.78, "film_atoms": 8, "film_atoms_near_the_least": 7, "near_means_within_angstrom": 0.35}, "Pb–Si": {"least_angstrom": 2.76, "mean_angstrom": 2.99, "film_atoms": 8, "film_atoms_near_the_least": 6, "near_means_within_angstrom": 0.35}}, "in_the_top_angstrom_of_a_cell_of_the_bare_face": "2 Si and 2 Co", "area_angstrom2": 95.7, "film_principal_strains": [-0.0125, -0.0125], "angle_as_laid_between_film_shortest_in_plane_bond_and_face_shortest_repeat_degrees": 18.4, "k_mesh": [3, 3, 1], "crystals": ["CoSi is indexed in P213, with a = 4.376 Å, as DFT relaxed it. It started from the Crystallography Open Database's entry 1010036, which PET-MAD relaxed first."], "structure_relaxed_by_PET_MAD": {"cell_angstrom": [[4.376, 8.751, 0.0], [-8.751, 4.376, 0.0], [0.0, 0.0, 28.532]], "elements": ["Co", "Co", "Co", "Co", "Co", "Si", "Si", "Si", "Si", "Si", "Si", "Si", "Si", "Si", "Si", "Co", "Co", "Co", "Co", "Co", "Co", "Co", "Co", "Co", "Co", "Si", "Si", "Si", "Si", "Si", "Si", "Si", "Si", "Si", "Si", "Co", "Co", "Co", "Co", "Co", "Co", "Co", "Co", "Co", "Co", "Si", "Si", "Si", "Si", "Si", "Si", "Si", "Si", "Si", "Si", "Co", "Co", "Co", "Co", "Co", "Co", "Co", "Co", "Co", "Co", "Si", "Si", "Si", "Si", "Si", "Si", "Si", "Si", "Si", "Si", "Co", "Co", "Co", "Co", "Co", "Pb", "Pb", "Pb", "Pb", "Pb", "Pb", "Pb", "Pb", "Pb", "Pb", "Pb", "Pb", "Pb", "Pb", "Pb", "Pb", "Pb", "Pb", "Pb", "Pb", "Pb", "Pb", "Pb", "Pb", "Pb", "Pb", "Pb", "Pb", "Pb", "Pb", "Pb", "Pb"], "positions_angstrom": [[-0.494, 6.984, 5.547], [-4.87, 2.608, 5.547], [-4.87, 6.984, 5.547], [-4.87, 11.359, 5.547], [-0.494, 2.608, 5.547], [-2.69, 6.176, 5.5], [-2.69, 10.552, 5.5], [-7.066, 6.176, 5.5], [1.685, 6.176, 5.5], [-2.69, 1.8, 5.5], [-0.43, 4.792, 6.126], [-0.43, 9.167, 6.126], [-4.805, 4.792, 6.126], [-4.805, 9.167, 6.126], [-0.43, 0.416, 6.126], [-2.654, 8.328, 6.346], [-7.03, 3.952, 6.346], [1.721, 3.952, 6.346], [1.721, 8.328, 6.346], [-2.654, 3.952, 6.346], [-1.749, 6.091, 7.622], [-1.749, 10.467, 7.622], [-6.125, 6.091, 7.622], [2.627, 6.091, 7.622], [-1.749, 1.715, 7.622], [-3.975, 6.967, 7.635], [-3.975, 11.342, 7.635], [0.401, 2.591, 7.635], [0.401, 6.967, 7.635], [-3.975, 2.591, 7.635], [-1.778, 8.342, 8.458], [-6.154, 3.966, 8.458], [-6.154, 8.342, 8.458], [2.598, 8.342, 8.458], [-1.778, 3.966, 8.458], [-3.92, 4.831, 8.503], [-3.92, 9.207, 8.503], [-8.296, 4.831, 8.503], [0.456, 4.831, 8.503], [0.456, 9.207, 8.503], [-0.459, 7.031, 9.767], [-4.838, 2.647, 9.774], [-4.837, 7.022, 9.769], [-4.835, 11.396, 9.773], [-0.464, 2.648, 9.771], [-2.599, 6.143, 9.832], [-2.601, 10.518, 9.838], [-6.982, 6.142, 9.832], [1.766, 6.142, 9.828], [-2.609, 1.772, 9.836], [-0.398, 4.782, 10.66], [-0.39, 9.156, 10.667], [-4.769, 4.776, 10.654], [-4.769, 9.149, 10.658], [-0.398, 0.413, 10.652], [-2.647, 8.278, 10.683], [-7.016, 3.895, 10.686], [1.731, 3.892, 10.678], [1.73, 8.267, 10.668], [-2.646, 3.897, 10.685], [-1.719, 6.118, 11.93], [-1.706, 10.483, 11.963], [-6.091, 6.109, 11.943], [2.66, 6.085, 11.936], [-1.722, 1.747, 11.95], [-3.95, 6.968, 12.089], [-3.952, 11.346, 12.102], [0.405, 2.603, 12.117], [0.421, 6.961, 12.148], [-3.941, 2.597, 12.161], [-1.689, 8.312, 12.807], [-6.052, 3.959, 12.794], [-6.087, 8.281, 12.801], [2.677, 8.263, 12.747], [-1.7, 3.975, 12.83], [-3.884, 4.809, 12.848], [-3.897, 9.175, 12.881], [-8.285, 4.8, 12.825], [0.496, 4.785, 12.836], [0.515, 9.148, 12.85], [-5.947, 14.481, 14.818], [-5.718, 10.424, 14.8], [-11.128, 15.184, 14.818], [-8.871, 12.697, 15.38], [-8.822, 9.219, 15.434], [-2.438, 14.787, 14.827], [-12.303, 11.784, 15.078], [-7.965, 17.185, 15.383], [-4.999, 15.775, 17.943], [-4.197, 12.462, 17.611], [-9.854, 18.048, 17.943], [-8.416, 14.876, 17.85], [-7.367, 11.438, 18.003], [-6.176, 8.264, 17.651], [-11.654, 13.688, 17.96], [-10.786, 10.297, 17.878], [-6.278, 13.67, 20.555], [-5.184, 10.388, 20.555], [-10.654, 15.858, 20.555], [-9.56, 12.576, 20.555], [-8.466, 9.294, 20.555], [-2.996, 14.764, 20.555], [-12.841, 11.482, 20.555], [-7.372, 16.952, 20.555], [-5.184, 15.858, 23.032], [-4.09, 12.576, 23.032], [-9.56, 18.046, 23.032], [-8.466, 14.764, 23.032], [-7.372, 11.482, 23.032], [-6.278, 8.2, 23.032], [-11.747, 13.67, 23.032], [-10.654, 10.388, 23.032]]}, "structure_relaxed_by_DFT": {"cell_angstrom": [[4.376, 8.751, 0.0], [-8.751, 4.376, 0.0], [0.0, 0.0, 28.532]], "elements": ["Co", "Co", "Co", "Co", "Co", "Si", "Si", "Si", "Si", "Si", "Si", "Si", "Si", "Si", "Si", "Co", "Co", "Co", "Co", "Co", "Co", "Co", "Co", "Co", "Co", "Si", "Si", "Si", "Si", "Si", "Si", "Si", "Si", "Si", "Si", "Co", "Co", "Co", "Co", "Co", "Co", "Co", "Co", "Co", "Co", "Si", "Si", "Si", "Si", "Si", "Si", "Si", "Si", "Si", "Si", "Co", "Co", "Co", "Co", "Co", "Co", "Co", "Co", "Co", "Co", "Si", "Si", "Si", "Si", "Si", "Si", "Si", "Si", "Si", "Si", "Co", "Co", "Co", "Co", "Co", "Pb", "Pb", "Pb", "Pb", "Pb", "Pb", "Pb", "Pb", "Pb", "Pb", "Pb", "Pb", "Pb", "Pb", "Pb", "Pb", "Pb", "Pb", "Pb", "Pb", "Pb", "Pb", "Pb", "Pb", "Pb", "Pb", "Pb", "Pb", "Pb", "Pb", "Pb", "Pb"], "positions_angstrom": [[-0.494, 6.984, 5.547], [-4.87, 2.608, 5.547], [-4.87, 6.984, 5.547], [-4.87, 11.359, 5.547], [-0.494, 2.608, 5.547], [-2.69, 6.176, 5.5], [-2.69, 10.552, 5.5], [-7.066, 6.176, 5.5], [1.685, 6.176, 5.5], [-2.69, 1.8, 5.5], [-0.43, 4.792, 6.126], [-0.43, 9.167, 6.126], [-4.805, 4.792, 6.126], [-4.805, 9.167, 6.126], [-0.43, 0.416, 6.126], [-2.654, 8.328, 6.346], [-7.03, 3.952, 6.346], [1.721, 3.952, 6.346], [1.721, 8.328, 6.346], [-2.654, 3.952, 6.346], [-1.749, 6.091, 7.622], [-1.749, 10.467, 7.622], [-6.125, 6.091, 7.622], [2.627, 6.091, 7.622], [-1.749, 1.715, 7.622], [-3.975, 6.967, 7.635], [-3.975, 11.342, 7.635], [0.401, 2.591, 7.635], [0.401, 6.967, 7.635], [-3.975, 2.591, 7.635], [-1.778, 8.342, 8.458], [-6.154, 3.966, 8.458], [-6.154, 8.342, 8.458], [2.598, 8.342, 8.458], [-1.778, 3.966, 8.458], [-3.92, 4.831, 8.503], [-3.92, 9.207, 8.503], [-8.296, 4.831, 8.503], [0.456, 4.831, 8.503], [0.456, 9.207, 8.503], [-0.454, 7.026, 9.788], [-4.829, 2.644, 9.794], [-4.832, 7.018, 9.788], [-4.831, 11.392, 9.791], [-0.46, 2.645, 9.792], [-2.604, 6.152, 9.841], [-2.6, 10.522, 9.85], [-6.984, 6.148, 9.84], [1.765, 6.146, 9.834], [-2.612, 1.778, 9.843], [-0.404, 4.784, 10.656], [-0.39, 9.156, 10.669], [-4.766, 4.777, 10.657], [-4.77, 9.149, 10.663], [-0.401, 0.411, 10.653], [-2.645, 8.292, 10.696], [-7.014, 3.91, 10.697], [1.731, 3.905, 10.684], [1.737, 8.282, 10.672], [-2.641, 3.912, 10.695], [-1.722, 6.116, 11.947], [-1.702, 10.478, 11.981], [-6.088, 6.106, 11.954], [2.65, 6.076, 11.943], [-1.724, 1.744, 11.964], [-3.953, 6.966, 12.095], [-3.953, 11.337, 12.09], [0.405, 2.592, 12.11], [0.421, 6.951, 12.137], [-3.941, 2.589, 12.158], [-1.675, 8.31, 12.801], [-6.039, 3.954, 12.79], [-6.083, 8.28, 12.802], [2.677, 8.251, 12.743], [-1.688, 3.965, 12.825], [-3.867, 4.8, 12.862], [-3.893, 9.178, 12.902], [-8.28, 4.792, 12.842], [0.51, 4.772, 12.83], [0.535, 9.137, 12.84], [-5.9, 14.472, 14.784], [-5.655, 10.469, 14.788], [-11.164, 15.264, 14.826], [-8.883, 12.768, 15.351], [-8.741, 9.226, 15.384], [-2.427, 14.79, 14.808], [-12.26, 11.77, 15.041], [-7.905, 17.152, 15.376], [-4.956, 15.789, 17.84], [-4.123, 12.45, 17.709], [-9.795, 18.128, 17.868], [-8.451, 14.891, 17.854], [-7.402, 11.486, 17.93], [-6.163, 8.345, 17.62], [-11.644, 13.644, 17.906], [-10.72, 10.289, 17.794], [-6.287, 13.667, 20.422], [-5.193, 10.385, 20.422], [-10.663, 15.855, 20.422], [-9.569, 12.573, 20.422], [-8.475, 9.292, 20.422], [-3.005, 14.761, 20.422], [-12.85, 11.479, 20.422], [-7.381, 16.949, 20.422], [-5.193, 15.855, 22.899], [-4.099, 12.573, 22.899], [-9.569, 18.043, 22.899], [-8.475, 14.761, 22.899], [-7.381, 11.479, 22.899], [-6.287, 8.198, 22.899], [-11.756, 13.667, 22.899], [-10.663, 10.385, 22.899]]}, "work_of_adhesion_is_capped": "The calculated work to part is larger than the metal's own work of cohesion, so the work of adhesion is the latter. The work to part is the interface's, and a margin of under about 0.1 J/m² doesn't settle which would break first.", "notes_on_the_results": {"warnings": ["The first layer's atoms have moved sideways against one another by 0.6 Å in rms, so that layer has turned or rearranged under the rest of the film, and the results are for that structure. In PET-MAD this placing takes 1.18 J/m² to part, against a median of 1.18 for all 16."]}, "run_times": ["search of a film's placings with PET-MAD (112 atoms): 56 s on 16 vCPUs (AMD EPYC).", "r²SCAN+rVV10 relaxation of a slab, 5 runs (32 to 112 atoms): 35 to 738 s each on 16 vCPUs (AMD EPYC, Intel Xeon)."]}